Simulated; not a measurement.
{"formula": "Ca2CoVO6", "space_group": "P2_1/m", "property": "magnetic ground state among collinear orders", "method": {"name": "r²SCAN+U (U = 2.3 eV on Co and 1 eV on V)", "program": "dft", "known_error": "On oxides and halides with a U in our tests, it told rightly whether a magnet has a net moment or is an antiferromagnet in 158 of 184, missed measured ordered moments by 0.3 μB on average, and gave an order to 10 of 11 that really have none. Its competing phases and elements may have used any of our builds. Put on one zero, their energies agreed within 0.13 meV per atom in nine of ten, but about one magnetic run in fifty ended in another state."}, "notes": ["The moments are spins alone, and a site's is that within a sphere whose radius is about 0.4 of its atom's shortest bond.", "A label such as O3 counts that element's sites, in the structure's order.", "In our tests on oxides, the gap in r²SCAN with a U missed measured ones by 0.5 eV on average, and was about as often too wide as too narrow."], "caution": "Some of these results are doubtful; see the notes after them.", "structure": {"cell": {"a": 5.341, "b": 7.397, "c": 5.45, "beta": 90.12}, "sites": [["Ca", "2e", 0.0107, 0.25, 0.4508], ["Ca", "2e", 0.4915, 0.25, 0.955], ["Co", "2a", 0, 0, 0], ["V", "2d", 0.5, 0, 0.5], ["O", "2e", 0.5793, 0.25, 0.5199], ["O", "2e", 0.9288, 0.25, 0.0133], ["O", "4f", 0.2223, 0.0391, 0.6972], ["O", "4f", 0.3047, 0.0414, 0.2227]], "relaxed_in": "r²SCAN+U (U = 2.3 eV on Co and 1 eV on V)", "starting_structure": "a calculated one from the Open Quantum Materials Database"}, "values": {"magnetic_order": "antiferromagnetic", "kind_of_order_is_decided_in_this_method": false, "net_moment_μB_per_formula_unit": 0.0, "site_moments_μB": {"Co": [2.91, -2.91], "O3": [0.05, -0.05], "O4": [0.06, -0.06]}, "list_of_orders": [{"order": "the ground state's order (spins opposed in all of the Co–Co pairs at 3.71 Å, all at 5.34 Å and none at 5.46 Å)", "energy_meV_per_magnetic_atom": -172}, {"order": "spins opposed in all of the Co–Co pairs at 3.71 Å, none at 5.34 Å and all at 5.46 Å", "energy_meV_per_magnetic_atom": -171}, {"order": "spins opposed in all of the Co–Co pairs at 3.71 Å, all at 5.34 Å and all at 5.46 Å", "energy_meV_per_magnetic_atom": -155}, {"order": "spins opposed in all of the Co–Co pairs at 3.71 Å, none at 5.34 Å and none at 5.46 Å", "energy_meV_per_magnetic_atom": -154}, {"order": "parallel spins", "energy_meV_per_magnetic_atom": 0}]}, "ground_state": {"method": "r²SCAN+U", "program": "dft", "energy_above_hull_meV_per_atom": 88}, "notes_on_the_results": {"notes": ["By their coarse meshes of k-points, the list's energies can be several meV off.", "Spins are opposed in all of the Co–Co pairs at 3.70 Å and in all at 5.34 Å. The spins form alternating (120) layers, 3.0 Å apart. The pairs that O bridges at over 140° are Co–O–Co at 3.70 Å (156°), all opposed.", "This is the lowest state found from 13 collinear starts. The list's distances and energies, per Co, are from rougher runs with fewer k-points, on the structure relaxed from parallel spins. With the two compared states relaxed and with the full k-points, this state lies 175 meV per Co below parallel spins. The list leaves out further states, from −104 up.", "The electrons with a U may settle in several states, and this is the lowest that a search found in this cell."]}}